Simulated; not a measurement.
{"formula": "AuSb2", "space_group": "Cmcm", "property": "optical response and colour of a metal", "method": {"name": "r²SCAN+rVV10", "program": "dft", "known_error": "In our tests on 21 metals, its reflectance near 633 nm missed the measured one by 4 percentage points in the median, but by 19 to 28 in copper, TiN and AuAl₂, and in an earlier test by 38 in VN."}, "notes": ["The spectrum is that of independent particles, without local fields or spin–orbit coupling. The free electrons' damping isn't calculated, but taken as 0.1 eV. The transitions between bands are smeared by 0.1 eV, and their lifetimes, which would smooth peaks and dips, are left out.", "A reflectance is a flat surface's at normal incidence, and the colour is that of its mirror reflection in daylight. They and ε are means over polarisations. The film is free-standing and has that mean ε, and the sunlight is AM1.5G. The sphere is far smaller than the wavelength, and a value for a range is a mean over photon energy.", "r²SCAN+rVV10 puts the filled d bands of Au too high, so any transitions from them begin too low, in a true metal by some tenths of an eV.", "The lowest plasmon is taken as the first energy at which ε₁ rises through zero with an ε₂ under 2, or under 5 if that zero is sharp. The strongest peak of energy loss can lie far higher. Over 8 eV ε₁ often grazes zero, so the plasmon can be many eV wide, and another zero could have counted. Its energy hasn't been tested against measurement."], "caution": "The crystal's structure or ground state is in some doubt; see the notes after the results.", "structure": {"cell": {"a": 4.106, "b": 12.387, "c": 5.813}, "sites": [["Au", "4c", 0, 0.1686, 0.25], ["Sb", "4c", 0, 0.5219, 0.25], ["Sb", "4c", 0, 0.8189, 0.25]], "relaxed_in": "r²SCAN+rVV10", "starting_structure": "a calculated one from the Alexandria database"}, "values": {"unscreened_plasma_energy_of_free_electrons_eV": 7.47, "least_unscreened_plasma_energy_over_polarisations_eV": 5.71, "polarisation_of_plasmon_and_onset": "along c", "lowest_plasmon_eV": 15.11, "interband_onset_eV": null, "reflectance_percent": {"450 nm": 83, "550 nm": 86, "633 nm": 86, "650 nm": 86}, "permittivity_at_633_nm": {"ε1": -37, "ε2": 20}, "interband_ε2": {"0.5 eV": 156, "0.75 eV": 113, "1 eV": 82, "1.25 eV": 57, "1.5 eV": 37, "2 eV": 18, "3 eV": 6.4, "5 eV": 3.5}, "plasmonic_quality_−ε1/ε2_at_633_nm": 1.8, "colour_CIELAB": {"L*": 94, "a*": 0, "b*": 2, "C*": 2}, "sunlight_absorbed_by_an_opaque_piece_percent": 15, "daylight_through_a_10_nm_film_percent": 16, "width_of_hyperbolic_range_eV": 0.0, "absorption_of_a_small_sphere_in_water_um2_per_um3": {"400 to 700 nm": 6.4, "700 to 1350 nm": 1.4}, "mean_interband_ε2_from_800_to_2500_nm": 84}, "ground_state": {"method": "r²SCAN+rVV10", "program": "dft", "energy_above_hull_meV_per_atom": 42, "magnetic_order": "none"}, "notes_on_the_results": {"notes": ["The free electrons' plasma energy is 7.47 eV (7.1 along a, 5.7 along b and 9.2 along c). The plasmon is given for light polarised along c, where the crystal conducts best. With the transitions between bands, the lowest plasmon lies at 15.11 eV, where that polarisation's ε₁ rises through zero and ε₂, with the free electrons' part, is 0.79.", "Up to 8 eV, the mean ε₂ of the transitions between bands has a local peak of 3.9 at 6.5 eV. For light polarised along c, the ε₂ of the transitions between bands is already over 1 at 0.3 eV, the lowest energy that is looked at, so no onset is given. A clear window, in which it stays under 1 just above the plasmon, is looked for only where the plasmon lies under 5 eV.", "At 633 nm, depending on the polarisation, it reflects 85% along a, 86% along b and 88% along c, a contrast of 3 points.", "Between 0.5 and 5 eV, a small sphere of it in water absorbs with its most prominent peak at 4.65 eV, where its cross-section for each volume is 176 μm² per μm³ and ε is −3.4 + 2.6i for the polarisation that absorbs most. The sphere's plasmon needs ε₁ near −3.5 and a small ε₂.", "The remaining notes are on the crystal's structure and ground state.", "The crystal lies 42 meV per atom above another structure of this formula, a measured one (COD 9016730) in space group Pa-3."]}, "run_times": {"this_property": ["r²SCAN+rVV10 single point with independent-particle optics (6 atoms, 432 k-points, 216-point k-mesh for the optics, 93 bands, k·p interpolation between the k-points): 84 s on 4 vCPUs (Intel Xeon)."]}}